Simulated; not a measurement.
{"formula": "CoPd2S4", "space_group": "Imma", "property": "magnetic ground state among collinear orders", "method": {"name": "r²SCAN", "program": "dft", "known_error": "On metals of V to Ni other than oxides and halides in our tests, it told rightly whether a magnet has a net moment or is an antiferromagnet in 82 of 96, made strong magnets' net moments 14% too large on average, and gave moments to 13 of 22 that have no magnetic order. Its competing phases and elements may have used any of our builds. Put on one zero, their energies agreed within 0.13 meV per atom in nine of ten, but about one magnetic run in fifty ended in another state."}, "structure": {"cell": {"a": 6.793, "b": 7.049, "c": 9.794}, "sites": [["Co", "4c", 0.25, 0.25, 0.25], ["Pd", "4a", 0, 0, 0], ["Pd", "4e", 0, 0.25, 0.6296], ["S", "8h", 0, 0.0352, 0.2444], ["S", "8i", 0.2348, 0.25, 0.0201]], "relaxed_in": "r²SCAN", "starting_structure": "a calculated one from the Alexandria database"}, "values": {"magnetic_order": "none", "kind_of_order_is_decided_in_this_method": true, "net_moment_μB_per_formula_unit": 0.0}, "ground_state": {"method": "r²SCAN", "program": "dft", "energy_above_hull_meV_per_atom": 61}, "notes_on_the_results": {"notes": ["No lower state came from starting with parallel or opposed spins."]}}